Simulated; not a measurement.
{"formula": "Ag2InAlO4", "space_group": "P-3m1", "property": "point defect", "of": {"defect": "Ho on Ag's site"}, "method": {"name": "HSE06 supercell at one k-point, with the atoms held where r²SCAN left them after a search in PBEsol, and corrected for its size, with the 4f electrons of Ho held in the core, as many as Ho³⁺ has", "program": "VASP 6.6.1, with our DFT code for the band gap and the permittivities, and pydefect 0.10.1 for the correction", "known_error": "This sort of defect wasn't checked systematically, but donors' levels deeper than 0.1 eV were 0.3 eV from measured ones on average, and anion vacancies' 0.5 eV; any level at which the 4f shell of Ho gains or loses an electron is missing, and so is any charge that needs one."}, "notes": ["Charges from +2 to 0 were calculated, in a supercell of 96 atoms whose images lie 10.6 Å apart. There, at one mean-value k-point, away from Γ, VASP relaxed ten defect structures with PBEsol, and then, with r²SCAN, the best at each charge that the defect held. A relaxation stops, often at its first step in the second functional, once it is predicted to gain under 4 meV more in the first or 8 meV in the second, and that gain is counted. One that runs out of steps may have up to 50 meV left. The size correction (after Kumagai and Oba) uses a static permittivity of 7.8 to 10.8 by axis.", "The 4f electrons of Ho are held in the core, so any band edge, level or trapping that they would bring is left out.", "Only the nearest neighbours are listed, so longer bonds may be left out.", "The remaining notes are on the crystal's structure and ground state.", "r²SCAN puts Cu's and Ag's filled d levels too high, so such a compound's gap is typically 0.8 to 1.5 eV too narrow, and can close."], "caution": "Some of these results are doubtful; see the notes after them.", "values": {"host_band_gap_eV": 2.04, "stable_charges": [2, 1, 0], "further_charges_may_be_stable": true, "transition_levels": [{"charges": "+2/+1", "above_valence_band_eV": null, "below_conduction_band_eV": null}, {"charges": "+1/0", "above_valence_band_eV": null, "below_conduction_band_eV": null}]}, "structure": {"cell": {"a": 3.071, "c": 12.557}, "sites": [["Ag", "2d", "1/3", "2/3", 0.2604], ["In", "1a", 0, 0, 0], ["Al", "1b", 0, 0, 0.5], ["O", "2d", "1/3", "2/3", 0.094], ["O", "2d", "1/3", "2/3", 0.4279]], "relaxed_in": "r²SCAN", "starting_structure": "a calculated one from the Open Quantum Materials Database"}, "ground_state": {"method": "r²SCAN", "program": "our DFT code", "energy_above_hull_meV_per_atom": 96, "magnetic_order": "none"}, "notes_on_the_results": {"notes": ["VASP then ran HSE06 on four of the defect's structures and on the perfect cell, with the atoms held. Those are the states that were stable in r²SCAN or might become so, and the hybrid hasn't tested any other charge. The valence-band top is the perfect cell's highest level, moved by r²SCAN's step from its k-point to the true top, and the gap of 2.0 eV is HSE06's by our DFT code.", "A carrier that is widely spread in r²SCAN isn't shown to be localised in the hybrid. In so small a cell its exchange with itself and the size correction then make its level too deep, so that isn't settled.", "As the Fermi level rises through the gap, the defect's charge goes from +2 to +1, then 0. (+2/+1) isn't settled, and came out 1.77 eV above the valence-band top and 0.28 eV below the conduction-band bottom. (+1/0) isn't settled: at a charge of 0, a further electron may well be held like the one before it, but this method can't show by how much. It isn't known whether the defect can turn negative.", "Counting from the valence-band top, the study from r²SCAN's energies, in the same gap, has (+2/+1) at 1.98 eV; (+1/0) not settled.", "At a charge of +2, it has 2 O at 2.08 to 2.10 Å, where Ag had 2 O at 2.10 Å, and lies 0.4 Å off the site. At a charge of +1, with one unpaired electron, it has 2 O at 2.09 to 2.12 Å, where Ag had 2 O at 2.10 Å.", "These further numbers aren't settled. By HSE06's own states, at +2, +1 and 0, (+1/0) lies 0.07 eV inside the conduction band. The energy of so spread an electron depends on the cell. At its one k-point, the perfect crystal's lowest empty level lies 0.48 eV above the conduction-band bottom, and the electron gains up to 0.11 eV by exchange with itself."]}, "run_times": {"this_property": ["Our DFT code, r²SCAN single point (8 atoms, 144 k-points): 8 s on 4 vCPUs (Intel Xeon).", "Our DFT code, HSE06 single point with band energies (8 atoms, 225 k-points, bands at 2 k-points): 27 s on 16 vCPUs (AMD EPYC).", "Our DFT code, r²SCAN single point with band energies (8 atoms, 225 k-points, bands at 4 k-points): 9 s on 4 vCPUs (Intel Xeon).", "Our DFT code, r²SCAN DFPT Γ-point phonons, permittivity and Born charges with their ground state (8 atoms, 225 k-points, further k-points of its own for the field's response): 31 s on 16 vCPUs (AMD EPYC).", "pydefect, finite-size charge corrections, 10 runs: 2 to 3 s each on 4 vCPUs, summing to 27 s.", "Its runs, timed or not, include those on the perfect crystal, and the semilocal search for the defect's structures."]}}